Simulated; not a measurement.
{"material": "Pm-3m ZrRh₃(111) on P-3m1 Sb₂Te(0001)", "family": "joints between two conductors", "design": {"substrate": "Sb2Te", "film": "ZrRh3", "fit": 1}, "method": "One abrupt interface between two stoichiometric slabs in vacuum, at 0 K, with the film strained to the substrate. Indices are on the axes of each space group's standard setting. Each crystal was relaxed beforehand in r²SCAN+rVV10 in VASP. The learned potential PET-MAD ranked its faces and endings, and with D3 chose the arrangement, and but for magnetic metals and some other magnets set the film's thinning and inner displacements and each slab's far face, which DFT holds as they are. r²SCAN+rVV10 in our DFT code (PAW, 480 eV, dipole correction) relaxed up to 6 Å on each side of the interface, and the same atoms of each slab alone, for up to three pairs of endings. The values are those of the pair with the highest work of separation less the cost of its two cuts, which is the potential's less what the bare slabs gain in DFT.", "check_against_measurements": {"summary": "The works were compared with published values for 30 pairs. The 6 pairs of solid elements, whose values rest on estimated surface energies, were 0.27 J/m² off (root mean square), but the 24 of a metal on a carbide, nitride or boride, mostly measured as liquid drops and then raised by 28% (the median by which the solid metals' calculated surface energies exceed their liquids' measured surface tensions), were 1.3 J/m² too high on average, and their differences hardly beat predicting none (1.15 against 1.26 J/m²). The work functions of 41 faces, nearly all of elements, were 0.31 eV off, and 0.11 eV too low on average. Works between other compounds, and the distance, are unchecked. About a fifth of the library was added after this comparison: most of its magnets, ordered alloys and semimetals, every crystal of over 24 atoms, and those with Pr, Nd or a noble gas.", "properties": {"work of separation": {"bar": "missed, with an error in a change of 1.18 J/m², against a bar of 0.45 and 1.44 for predicting no change", "least_change_taken_as_resolved": "1.45 J/m²"}, "contact potential": {"bar": "missed, with an error in a change of 0.41 eV, against a bar of 0.30 and 0.82 for predicting no change", "least_change_taken_as_resolved": "0.45 eV"}}}, "warnings": ["Nothing tests how far the two crystals would react in time, or whether this interface could be grown. Other faces, endings or oxygen contents can give very different values."], "caution": "Some of these results are doubtful; see the notes after them.", "substrate": {"formula": "Sb2Te", "space_group": "P-3m1", "lattice_lengths_A": [4.316, 4.316, 17.768], "face": "(0001)", "cells_in_the_ending": 1, "outer_planes_before_relaxing": "Sb, Sb at 1.5 Å", "on_the_relaxed_bare_face": "each element's outermost atom lies at a depth of 0.0 Å for Sb and 7.9 Å for Te", "bare_work_function_eV": 4.34}, "film": {"formula": "ZrRh3", "space_group": "Pm-3m", "lattice_lengths_A": [3.922, 3.922, 3.922], "face": "(111)", "cells_in_the_ending": 1, "outer_planes_before_relaxing": "ZrRh₃, ZrRh₃ at 2.3 Å", "on_the_relaxed_bare_face": "each element's outermost atom lies at a depth of 0.0 Å for Rh and 0.1 Å for Zr", "note": "The lattice lengths are the unstrained crystal's, and the bare levels the strained film's.", "bare_work_function_eV": 4.45}, "fit": "4 cells of ZrRh₃(111) on 7 of Sb₂Te(0001), with [01-1] along [5-4-10], in 112.9 Å² and 159 atoms; the film is strained by +2.9% and +2.9% in the plane and −1.6% along its normal", "values": {"work_of_separation_J_per_m2": 2.41, "shortest_distance_across_A": 2.56, "contact_potential_eV": 0.11}, "standard_errors": {"contact_potential_eV": 0.08}, "definitions": {"work_of_separation_J_per_m2": "The energy to part the interface into two relaxed slabs, with the film still strained.", "shortest_distance_across_A": "The shortest distance between an atom of the substrate and one of the film.", "contact_potential_eV": "The film's work function less the substrate's, on the bare faces that join.", "standard_errors": "Rough allowances for tied endings, a field in a slab, charge in r²SCAN's bands or a semimetal's gap on the k-mesh. They aren't statistical, and leave out the method's own error."}, "search": ["the learned potential PET-MAD, with D3's dispersion, relaxed 32 placings of 2 pairs of endings, and has a work of separation of 2.56 J/m² for this one", "Sb₂Te ends, before relaxing and in one cell of its face, in Sb, Sb at 1.5 Å", "ZrRh₃ ends, before relaxing and in one cell of its face, in ZrRh₃, ZrRh₃ at 2.3 Å"], "other_endings": ["in the same DFT with Sb₂Te ending in Te, Sb at 1.7 Å, which ranks 0.11 J/m² behind: contact potential +0.05 eV and work of separation 2.30 J/m², with a bare work function of 4.40 eV for Sb₂Te and Rh–Te nearest across (its joined cell's furthest atom, of Sb, moved 2.49 Å; less sure, for a rearranged joined cell)"], "bonding": "shortest distance across 2.56 Å (Rh–Sb, the film's atom first); contacts within 1.17 times their covalent radii and 0.7 Å of both atoms' shortest: Rh–Sb 23.9 per nm² at 2.56–2.75 Å, Zr–Sb 2.7 per nm² at 2.92 Å", "structure": {"cell_A": [[-2.158, 11.213, 0.0], [-8.631, -7.475, 0.0], [0.0, 0.0, 43.2]], "symbols": "Te Sb Te Sb Te Sb Sb Sb Sb Te Sb Te Sb Te Sb Sb Sb Sb Te Sb Te Sb Te Sb Sb Sb Sb Te Sb Te Sb Te Sb Sb Sb Sb Te Sb Te Sb Te Sb Sb Sb Sb Te Sb Te Sb Te Sb Sb Sb Sb Te Sb Te Sb Te Sb Sb Sb Sb Zr Rh Rh Rh Zr Rh Rh Rh Zr Rh Rh Rh Zr Rh Rh Rh Zr Rh Rh Rh Zr Rh Rh Rh Zr Rh Rh Rh Zr Rh Rh Rh Zr Rh Rh Rh Zr Rh Rh Rh Zr Rh Rh Rh Zr Rh Rh Rh Zr Rh Rh Rh Zr Rh Rh Rh Zr Rh Rh Rh Zr Rh Rh Rh Zr Rh Rh Rh Zr Rh Rh Rh Zr Rh Rh Rh Zr Rh Rh Rh Zr Rh Rh Rh Zr Rh Rh Rh Zr Rh Rh Rh Zr Rh Rh Rh", "substrate_atoms": 63, "positions_from_the_learned_potential_A": [[-6.47, -1.24, 7.33], [-4.31, -2.49, 9.01], [-6.47, -3.74, 10.98], [-6.47, -1.25, 12.89], [-4.32, -2.49, 14.59], [-6.47, -3.74, 17.14], [-6.52, -1.23, 18.72], [-3.41, -2.23, 22.61], [-6.48, -2.48, 22.87], [-8.63, 2.49, 7.33], [-6.47, 1.25, 9.01], [-8.63, 0.0, 10.98], [-8.63, 2.49, 12.89], [-6.47, 1.25, 14.59], [-8.63, 0.0, 17.14], [-8.63, 2.45, 18.72], [-6.52, 1.17, 20.77], [-8.64, 0.01, 22.66], [-4.32, 2.49, 7.33], [-2.15, 1.25, 9.01], [-4.32, 0.0, 10.98], [-4.32, 2.49, 12.89], [-2.16, 1.25, 14.59], [-4.32, 0.0, 17.14], [-4.38, 2.48, 18.66], [-2.16, 1.24, 20.46], [-4.11, 0.83, 22.51], [-6.47, 6.23, 7.33], [-4.31, 4.99, 9.01], [-6.47, 3.74, 10.98], [-6.47, 6.23, 12.89], [-4.32, 4.98, 14.59], [-6.47, 3.74, 17.14], [-6.48, 6.23, 18.65], [-4.56, 4.07, 22.62], [-7.56, 3.12, 22.87], [-8.63, -4.98, 7.33], [-8.63, 4.99, 9.01], [-8.63, -7.47, 10.98], [-8.63, -4.98, 12.89], [-8.63, 4.98, 14.59], [0.0, 0.0, 17.14], [-8.62, -4.91, 18.66], [-7.16, -5.55, 22.61], [-0.81, -0.23, 22.5], [-2.16, 6.23, 7.33], [-8.63, -2.49, 9.01], [-2.16, 3.74, 10.98], [-2.16, 6.23, 12.89], [-8.63, -2.49, 14.59], [-2.16, 3.74, 17.14], [-2.12, 6.26, 18.72], [-8.67, -2.41, 20.76], [-1.56, 3.16, 22.5], [-2.16, -1.24, 7.33], [-2.15, 8.73, 9.01], [-4.32, 7.48, 10.98], [-2.16, -1.25, 12.89], [-2.16, 8.72, 14.59], [-4.32, 7.48, 17.14], [-2.11, -1.29, 18.66], [-2.07, 8.71, 20.76], [-3.24, 6.87, 22.87], [-3.25, -1.85, 35.83], [-8.09, -2.79, 35.87], [-5.41, -3.72, 35.86], [-5.95, -0.94, 35.87], [-6.49, -2.48, 33.71], [-3.8, 9.66, 33.71], [-4.32, -0.62, 33.71], [-5.94, 7.81, 33.71], [-1.09, 4.37, 31.48], [-4.86, -2.17, 31.48], [-7.56, -1.24, 31.48], [-7.02, -4.04, 31.48], [-3.25, -1.85, 29.29], [-8.1, -2.81, 29.27], [-5.4, -3.73, 29.28], [-5.92, -0.92, 29.27], [-6.49, -2.48, 27.08], [-3.8, 9.68, 27.03], [-4.3, -0.6, 27.03], [-5.95, 7.78, 27.07], [-6.49, 6.24, 24.97], [-4.8, -2.18, 24.86], [-7.59, -1.19, 24.82], [-7.01, -4.09, 24.83], [-8.64, 0.01, 35.83], [-4.85, 6.56, 35.87], [-2.17, 5.63, 35.86], [-2.71, 8.41, 35.87], [-3.25, 6.86, 33.71], [-7.03, 0.32, 33.71], [-9.71, 1.25, 33.71], [-9.18, -1.54, 33.71], [-6.48, 6.24, 31.48], [-1.63, 7.17, 31.48], [-4.33, 8.11, 31.48], [-3.79, 5.31, 31.48], [-8.64, 0.01, 29.32], [-4.87, 6.55, 29.28], [-2.17, 5.6, 29.27], [-2.72, 8.43, 29.28], [-3.24, 6.87, 27.08], [-7.04, 0.32, 27.1], [-9.71, 1.24, 27.1], [-9.17, -1.54, 27.1], [-1.06, 4.45, 25.02], [-1.58, 7.18, 24.82], [-4.38, 8.13, 24.83], [-3.82, 5.26, 24.86], [-4.32, 3.75, 35.83], [-9.17, 2.82, 35.87], [-6.49, 1.89, 35.86], [-7.03, 4.67, 35.87], [-7.57, 3.12, 33.71], [-2.72, 4.06, 33.71], [-5.4, 4.99, 33.71], [-4.86, 2.2, 33.71], [-2.17, 9.98, 31.48], [-5.94, 3.44, 31.48], [-8.64, 4.37, 31.48], [-8.1, 1.57, 31.48], [-4.32, 3.75, 29.29], [-9.19, 2.83, 29.27], [-6.46, 1.89, 29.28], [-7.02, 4.68, 29.28], [-7.56, 3.12, 27.08], [-2.71, 4.03, 27.03], [-5.41, 5.0, 27.07], [-4.84, 2.2, 27.03], [-5.49, 0.63, 25.03], [-5.9, 3.48, 24.83], [-8.66, 4.43, 24.86], [-8.13, 1.52, 24.82], [-7.56, -5.59, 35.83], [-3.77, 0.95, 35.87], [-1.09, 0.02, 35.86], [-1.63, 2.8, 35.87], [-2.17, 1.25, 33.71], [-8.11, 5.93, 33.71], [-8.63, -4.36, 33.71], [-10.26, 4.07, 33.71], [-5.4, 0.63, 31.48], [-0.55, 1.57, 31.48], [-3.25, 2.5, 31.48], [-2.71, -0.3, 31.48], [-7.57, -5.59, 29.29], [-3.76, 0.95, 29.24], [-1.11, 0.03, 29.24], [-1.64, 2.79, 29.24], [-2.17, 1.26, 26.9], [-8.09, 5.93, 27.07], [-8.64, -4.37, 27.03], [-10.28, 4.08, 27.03], [-2.12, 9.91, 25.03], [-0.48, 1.63, 24.53], [-3.33, 2.53, 24.53], [-2.69, -0.39, 24.53]], "relaxed_positions_A": [[-6.47, -1.24, 7.33], [-4.31, -2.49, 9.01], [-6.47, -3.74, 10.98], [-6.47, -1.25, 12.89], [-4.32, -2.49, 14.59], [-6.47, -3.74, 17.14], [-6.49, -1.23, 18.72], [-3.36, -2.31, 22.64], [-6.46, -2.4, 22.89], [-8.63, 2.49, 7.33], [-6.47, 1.25, 9.01], [-8.63, 0.0, 10.98], [-8.63, 2.49, 12.89], [-6.47, 1.25, 14.59], [-8.63, 0.0, 17.14], [-8.64, 2.48, 18.71], [-6.51, 1.18, 20.83], [-8.63, 0.01, 22.73], [-4.32, 2.49, 7.33], [-2.15, 1.25, 9.01], [-4.32, 0.0, 10.98], [-4.32, 2.49, 12.89], [-2.16, 1.25, 14.59], [-4.32, 0.0, 17.14], [-4.37, 2.48, 18.66], [-2.16, 1.24, 20.48], [-4.13, 0.81, 22.49], [-6.47, 6.23, 7.33], [-4.31, 4.99, 9.01], [-6.47, 3.74, 10.98], [-6.47, 6.23, 12.89], [-4.32, 4.98, 14.59], [-6.47, 3.74, 17.14], [-6.47, 6.23, 18.66], [-4.65, 4.07, 22.64], [-7.63, 3.1, 22.91], [-8.63, -4.98, 7.33], [-8.63, 4.99, 9.01], [-8.63, -7.47, 10.98], [-8.63, -4.98, 12.89], [-8.63, 4.98, 14.59], [0.0, 0.0, 17.14], [-8.61, -4.93, 18.66], [-7.1, -5.48, 22.66], [-0.77, -0.23, 22.49], [-2.16, 6.23, 7.33], [-8.63, -2.49, 9.01], [-2.16, 3.74, 10.98], [-2.16, 6.23, 12.89], [-8.63, -2.49, 14.59], [-2.16, 3.74, 17.14], [-2.14, 6.23, 18.71], [-8.72, -2.4, 20.84], [-1.57, 3.17, 22.5], [-2.16, -1.24, 7.33], [-2.15, 8.73, 9.01], [-4.32, 7.48, 10.98], [-2.16, -1.25, 12.89], [-2.16, 8.72, 14.59], [-4.32, 7.48, 17.14], [-2.13, -1.29, 18.66], [-2.08, 8.72, 20.82], [-3.18, 6.81, 22.9], [-3.23, -1.84, 35.87], [-8.08, -2.78, 35.91], [-5.4, -3.7, 35.91], [-5.94, -0.92, 35.91], [-6.48, -2.47, 33.75], [-3.79, 9.68, 33.75], [-4.31, -0.61, 33.76], [-5.93, 7.82, 33.76], [-1.08, 4.38, 31.53], [-4.85, -2.16, 31.53], [-7.55, -1.22, 31.53], [-7.01, -4.03, 31.53], [-3.23, -1.84, 29.34], [-8.1, -2.81, 29.31], [-5.39, -3.72, 29.32], [-5.91, -0.91, 29.31], [-6.47, -2.47, 27.13], [-3.81, 9.68, 27.04], [-4.27, -0.61, 27.05], [-5.93, 7.79, 27.1], [-6.47, 6.24, 25.01], [-4.81, -2.18, 24.88], [-7.57, -1.19, 24.87], [-6.98, -4.05, 24.84], [-8.63, 0.03, 35.87], [-4.84, 6.57, 35.91], [-2.16, 5.64, 35.91], [-2.7, 8.42, 35.91], [-3.24, 6.87, 33.75], [-7.02, 0.33, 33.75], [-9.7, 1.26, 33.76], [-9.17, -1.52, 33.76], [-6.47, 6.25, 31.53], [-1.62, 7.19, 31.53], [-4.31, 8.12, 31.53], [-3.77, 5.32, 31.53], [-8.63, 0.02, 29.37], [-4.86, 6.56, 29.32], [-2.16, 5.6, 29.31], [-2.72, 8.44, 29.31], [-3.24, 6.86, 27.13], [-7.03, 0.33, 27.14], [-9.71, 1.24, 27.14], [-9.16, -1.54, 27.14], [-1.04, 4.44, 25.07], [-1.57, 7.17, 24.87], [-4.34, 8.09, 24.85], [-3.82, 5.27, 24.88], [-4.31, 3.76, 35.87], [-9.15, 2.83, 35.91], [-6.48, 1.9, 35.91], [-7.01, 4.68, 35.91], [-7.56, 3.13, 33.75], [-2.71, 4.07, 33.75], [-5.39, 5.0, 33.76], [-4.85, 2.21, 33.76], [-2.16, 9.99, 31.53], [-5.93, 3.45, 31.53], [-8.63, 4.38, 31.53], [-8.09, 1.58, 31.53], [-4.31, 3.75, 29.34], [-9.19, 2.84, 29.31], [-6.45, 1.89, 29.31], [-7.02, 4.69, 29.32], [-7.56, 3.13, 27.13], [-2.72, 4.03, 27.04], [-5.4, 5.0, 27.1], [-4.83, 2.21, 27.04], [-5.47, 0.63, 25.08], [-5.94, 3.47, 24.84], [-8.65, 4.43, 24.9], [-8.12, 1.53, 24.87], [-7.55, -5.58, 35.87], [-3.76, 0.96, 35.91], [-1.08, 0.03, 35.91], [-1.62, 2.81, 35.91], [-2.16, 1.27, 33.75], [-8.1, 5.94, 33.75], [-8.62, -4.35, 33.76], [-10.24, 4.08, 33.76], [-5.39, 0.65, 31.53], [-0.54, 1.58, 31.53], [-3.23, 2.51, 31.53], [-2.7, -0.29, 31.53], [-7.56, -5.59, 29.34], [-3.75, 0.96, 29.27], [-1.1, 0.03, 29.27], [-1.63, 2.8, 29.27], [-2.16, 1.26, 26.95], [-8.09, 5.94, 27.11], [-8.62, -4.38, 27.04], [-10.27, 4.09, 27.05], [-2.12, 9.91, 25.08], [-0.44, 1.64, 24.48], [-3.35, 2.55, 24.47], [-2.68, -0.43, 24.46]], "largest_force_eV_per_A": 0.021}, "notes_on_the_results": {"warnings": ["Sb₂Te has few states at its Fermi level, which its faces, strain or doping can therefore move, and it's calculated without spin–orbit coupling. On this k-mesh its slab shows a gap of 0.17 eV, within which that level is unsure, and the standard errors allow half of it.", "The joined cell has rearranged, moving an atom of Sb in Sb₂Te by 1.9 Å, and another search could end elsewhere."]}, "run_times": ["structure search with the learned potential PET-MAD and D3 (159 atoms): 403 s on 16 vCPUs (AMD EPYC).", "r²SCAN+rVV10 relaxation of a slab in our DFT code, 5 runs (63 to 159 atoms): 36 to 988 s each on 16 vCPUs (AMD EPYC).", "r²SCAN+rVV10 single point of a slab in our DFT code, 2 runs (159 atoms): 307 to 342 s each on 60 vCPUs (Intel Xeon).", "r²SCAN+rVV10 single point of a slab in our DFT code, 3 runs (63 to 96 atoms): 42 to 103 s each on 16 vCPUs (AMD EPYC)."]}